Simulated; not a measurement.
{"material": "amorphous Tb₂O₃ on monolayer WS₂", "family": "amorphous insulators on monolayer channels", "design": {"channel": "WS2", "host": "Tb", "guest": null, "share": 0.3, "nitrogen": 0}, "what": "one periodic stack of partly crystallised Tb₂O₃ and monolayer WS₂, with two interfaces", "formula": "Tb42W12H8O67S24", "method": "A stack is periodic, with one perfect trigonal prismatic sheet of 12 formula units between the two faces of a film of the insulator. The film was melted and quenched alone by the learned potential PET-MAD, with every mass set to 25 u, and four hydrogens on each face, which extra anions balance (two H₂O in an oxide). Restraints kept it within 21 Å, the anions apart, and each hydrogen on an anion near its face. That potential, with D3's dispersion, laid the sheet on the film and set the stack's height. Then r²SCAN+rVV10 relaxed its atoms for up to about eight steps at Γ, and r²SCAN at one other k-point lined up the sheet and the film's middle by the potentials at their atoms. The insulator's edges are medians over 6 cells of the glass alone, which PET-MAD quenched and r²SCAN relaxed. They are from PBE0 with 1/ε∞ of exact exchange, in one snapshot of PET-MAD's zero-point and 300 K vibrations. The sheet is cut from the 2H crystal, as r²SCAN+rVV10 relaxes that. Its edges are the free sheet's in HSE06, each moved as spin–orbit coupling moves r²SCAN's. The code is our DFT code, but for the crystal, the spin–orbit shifts and the glass's ε∞, which are VASP's.", "check_against_measurements": {"summary": "This method failed its check, against 20 barriers for holes by photoemission on MoS₂ and WS₂ of one or more layers. A change of insulator was 1.31 eV off (root mean square), where 0.5 was allowed and predicting no change gives 1.28. The values were 1.0 eV off, and the worst, one each of TiO₂ and ZnO, 2.5 eV. Three changes of channel on silica were 0.95 eV off, against 0.57. Six conduction edges by internal photoemission were from 0.4 eV too low to 1.4 eV too high. These figures are from before hydrogen was tethered to the anions in the melt. The channel's gap, which the barrier for electrons subtracts, is unchecked, as are the density, the permittivity and the bonds.", "properties": {}}, "known_limit": "Where our DFT code holds a lanthanide's 4f shell in the core, it uses pslibrary's PAW files with an added f projector. That projector was set by agreement with VASP, so a repeat in VASP isn't wholly independent.", "caveats": ["The barriers rest on the dipoles of the film's faces, which the potential and the assumed amount of hydrogen set, and the standard errors leave that out. The potential feels no long-range field, and nothing keeps a film unpolarised. So a stack's barriers are for the film's middle, between faces whose own can differ by 2 eV. An insulator that is grown on a sheet may meet it quite differently, and its screening of the sheet's gap isn't included.", "A stack has a gap if r²SCAN gives it over 0.3 eV at its one k-point. The others are averaged in, and the mean is unsound if they are the majority.", "The learned potential treated Tb as Y. DFT has Tb with its 4f shell in the core, so the edges leave out any 4f levels.", "By our own rule, a cell is partly crystallised if its cations' strongest Bragg peak is over half a perfect crystal's. Glassy ones have 0.15 to 0.4 of it, and some lie between.", "The hybrid's gaps of these glasses can miss those of real films by about 2 eV either way. Silica's is 9.9 eV against a measured 8.9 (Afanas'ev and Stesmans, 2000).", "The quick quench leaves defects in some films, such as molecules of water, or silicon with under four anions."], "this_stack": {"electron_barrier_ev": 2.887, "hole_barrier_ev": 0.182, "r2scan_gap_at_one_k_point_ev": 1.274}, "mean_of_all_stacks": {"electron_barrier_ev": 2.764, "hole_barrier_ev": 0.304, "percent_with_a_gap": 100.0}, "partly_crystallised": true, "strongest_bragg_peak_of_the_cations": 0.646, "closest_pair_across_without_hydrogen": {"atoms": "S–O", "angstrom": 2.76}, "hydrogens_on_no_anion": 0, "oxygens_with_two_or_more_hydrogens": 0, "quench_ps": 14.1, "structure_from_learned_potential": {"lattice_angstrom": [[10.97, 0.0, 0.0], [-5.485, 9.5, 0.0], [0.0, 0.0, 23.798]], "sites_fractional": [["W", 0.159, 0.6475, 0.0513], ["S", 0.8265, 0.3152, 0.9839], ["S", 0.8245, 0.313, 0.1161], ["W", 0.3265, 0.9811, 0.0507], ["S", 0.9935, 0.6472, 0.9848], ["S", 0.9916, 0.6483, 0.1169], ["W", 0.1589, 0.1464, 0.0508], ["S", 0.8273, 0.8131, 0.9827], ["S", 0.8227, 0.8115, 0.1127], ["W", 0.3255, 0.4812, 0.0514], ["S", 0.9954, 0.1505, 0.9843], ["S", 0.9896, 0.1448, 0.1143], ["W", 0.4921, 0.8128, 0.0493], ["S", 0.1592, 0.4814, 0.9862], ["S", 0.1586, 0.4804, 0.117], ["W", 0.4921, 0.3127, 0.0509], ["S", 0.1606, 0.9815, 0.9849], ["S", 0.1582, 0.9797, 0.1163], ["W", 0.6572, 0.6455, 0.0482], ["S", 0.3257, 0.3146, 0.986], ["S", 0.3257, 0.314, 0.117], ["W", 0.827, 0.9801, 0.0473], ["S", 0.4897, 0.6446, 0.9839], ["S", 0.4949, 0.6493, 0.1155], ["W", 0.6599, 0.1488, 0.0492], ["S", 0.3248, 0.8137, 0.9849], ["S", 0.3283, 0.8154, 0.116], ["W", 0.8263, 0.4807, 0.0503], ["S", 0.4912, 0.1472, 0.9844], ["S", 0.4945, 0.1471, 0.1159], ["W", 0.9931, 0.8135, 0.0499], ["S", 0.657, 0.4769, 0.9843], ["S", 0.6587, 0.4818, 0.1153], ["W", 0.9919, 0.3147, 0.0505], ["S", 0.6585, 0.981, 0.9832], ["S", 0.663, 0.9808, 0.1122], ["O", 0.0395, 0.0656, 0.8663], ["Tb", 0.9323, 0.8276, 0.7104], ["O", 0.312, 0.7081, 0.4575], ["O", 0.1473, 0.4796, 0.6836], ["Tb", 0.0486, 0.4404, 0.5723], ["Tb", 0.1377, 0.7114, 0.3015], ["O", 0.6955, 0.2276, 0.5554], ["Tb", 0.5719, 0.8096, 0.7705], ["Tb", 0.1323, 0.0706, 0.2534], ["O", 0.5353, 0.6114, 0.2655], ["O", 0.7535, 0.9021, 0.3001], ["O", 0.0994, 0.0577, 0.6765], ["O", 0.0183, 0.0208, 0.5141], ["O", 0.754, 0.2072, 0.2917], ["Tb", 0.3611, 0.2716, 0.3899], ["Tb", 0.5516, 0.4987, 0.7203], ["O", 0.2489, 0.5784, 0.2699], ["O", 0.0455, 0.5804, 0.7924], ["O", 0.1256, 0.7481, 0.3902], ["O", 0.5812, 0.9945, 0.2246], ["O", 0.1665, 0.8922, 0.5686], ["Tb", 0.6329, 0.0564, 0.6126], ["O", 0.5723, 0.8346, 0.3975], ["O", 0.9234, 0.9169, 0.2131], ["Tb", 0.942, 0.6971, 0.5642], ["Tb", 0.2273, 0.4725, 0.7769], ["Tb", 0.182, 0.1331, 0.7811], ["O", 0.3415, 0.7244, 0.7549], ["Tb", 0.2811, 0.9998, 0.6497], ["O", 0.4855, 0.5794, 0.7878], ["Tb", 0.2539, 0.088, 0.5081], ["O", 0.9831, 0.1656, 0.3735], ["Tb", 0.7445, 0.0441, 0.3639], ["O", 0.8306, 0.7703, 0.4597], ["O", 0.0407, 0.8733, 0.7959], ["O", 0.621, 0.0283, 0.7662], ["Tb", 0.9672, 0.5192, 0.7011], ["O", 0.0758, 0.3996, 0.4852], ["O", 0.36, 0.1394, 0.2371], ["Tb", 0.4807, 0.3723, 0.2551], ["O", 0.6958, 0.9078, 0.5678], ["Tb", 0.6443, 0.1992, 0.4659], ["O", 0.1135, 0.7729, 0.6928], ["O", 0.5148, 0.3023, 0.483], ["O", 0.5688, 0.0907, 0.3796], ["O", 0.2756, 0.2924, 0.3066], ["O", 0.3549, 0.8624, 0.3154], ["Tb", 0.2863, 0.7897, 0.5377], ["O", 0.7767, 0.0842, 0.4566], ["O", 0.0176, 0.1946, 0.2466], ["O", 0.6422, 0.8187, 0.862], ["O", 0.4008, 0.885, 0.6224], ["O", 0.7148, 0.5494, 0.5493], ["Tb", 0.5572, 0.1809, 0.7493], ["Tb", 0.2487, 0.2999, 0.641], ["Tb", 0.802, 0.7336, 0.274], ["O", 0.2311, 0.5021, 0.3838], ["O", 0.4179, 0.9999, 0.4941], ["O", 0.7171, 0.5041, 0.2539], ["O", 0.2352, 0.0351, 0.4123], ["Tb", 0.8618, 0.8511, 0.849], ["O", 0.0594, 0.6303, 0.5129], ["Tb", 0.6245, 0.6744, 0.5943], ["Tb", 0.4394, 0.6486, 0.3474], ["O", 0.5464, 0.704, 0.6814], ["Tb", 0.8507, 0.144, 0.7457], ["O", 0.7506, 0.6191, 0.8633], ["Tb", 0.3252, 0.5128, 0.4744], ["O", 0.4917, 0.4545, 0.6306], ["O", 0.3356, 0.2483, 0.8529], ["Tb", 0.5677, 0.3284, 0.5799], ["O", 0.5427, 0.6377, 0.5071], ["Tb", 0.0167, 0.1874, 0.4651], ["O", 0.8021, 0.5972, 0.7299], ["Tb", 0.6883, 0.8543, 0.4775], ["Tb", 0.7699, 0.4326, 0.3335], ["Tb", 0.3401, 0.6835, 0.6624], ["O", 0.823, 0.1059, 0.6578], ["Tb", 0.5073, 0.4824, 0.86], ["Tb", 0.0515, 0.5403, 0.4285], ["Tb", 0.1982, 0.8069, 0.7765], ["O", 0.0734, 0.2554, 0.5855], ["O", 0.5361, 0.1773, 0.6587], ["O", 0.2803, 0.5915, 0.5749], ["Tb", 0.3654, 0.9007, 0.4092], ["O", 0.3226, 0.0381, 0.7489], ["O", 0.8201, 0.6513, 0.3564], ["O", 0.8519, 0.7968, 0.623], ["O", 0.3167, 0.3402, 0.7295], ["O", 0.5329, 0.2953, 0.3285], ["O", 0.994, 0.4886, 0.3284], ["O", 0.7944, 0.4188, 0.4281], ["O", 0.4863, 0.5105, 0.4008], ["O", 0.3298, 0.1839, 0.5918], ["O", 0.8042, 0.3251, 0.7496], ["O", 0.3041, 0.504, 0.867], ["O", 0.5834, 0.3774, 0.7935], ["Tb", 0.1013, 0.35, 0.316], ["Tb", 0.6714, 0.5411, 0.4555], ["Tb", 0.9322, 0.0266, 0.6], ["O", 0.9289, 0.5245, 0.6149], ["O", 0.0529, 0.8659, 0.2995], ["Tb", 0.4942, 0.0812, 0.2884], ["Tb", 0.8132, 0.0295, 0.2256], ["O", 0.811, 0.9045, 0.7641], ["O", 0.0618, 0.2513, 0.7818], ["O", 0.249, 0.2793, 0.4655], ["Tb", 0.0038, 0.8511, 0.3952], ["Tb", 0.8149, 0.5029, 0.8101], ["H", 0.2701, 0.5772, 0.2308], ["H", 0.5071, 0.9173, 0.2042], ["H", 0.8148, 0.2641, 0.2618], ["H", 0.5079, 0.6527, 0.2359], ["H", 0.5996, 0.8406, 0.8926], ["H", 0.268, 0.2134, 0.8832], ["H", 0.2429, 0.4825, 0.8989], ["H", 0.0288, 0.1465, 0.8716]]}, "structure_after_r2scan": {"lattice_angstrom": [[10.97, 0.0, 0.0], [-5.485, 9.5, 0.0], [0.0, 0.0, 23.798]], "sites_fractional": [["W", 0.1267, 0.6136, 0.048], ["S", 0.7934, 0.2807, 0.9816], ["S", 0.793, 0.2793, 0.1142], ["W", 0.2944, 0.9472, 0.0478], ["S", 0.9599, 0.6126, 0.9818], ["S", 0.9598, 0.6133, 0.1142], ["W", 0.1265, 0.1126, 0.0478], ["S", 0.7955, 0.7797, 0.9804], ["S", 0.7924, 0.7784, 0.1129], ["W", 0.2928, 0.4467, 0.0478], ["S", 0.9615, 0.1153, 0.9814], ["S", 0.9595, 0.1128, 0.1118], ["W", 0.46, 0.7786, 0.0468], ["S", 0.126, 0.4473, 0.982], ["S", 0.1265, 0.4467, 0.1141], ["W", 0.4591, 0.278, 0.0481], ["S", 0.1273, 0.9468, 0.9817], ["S", 0.1268, 0.9461, 0.114], ["W", 0.6269, 0.613, 0.0464], ["S", 0.2927, 0.2798, 0.9826], ["S", 0.2932, 0.2803, 0.1143], ["W", 0.7949, 0.9454, 0.046], ["S", 0.4592, 0.612, 0.9809], ["S", 0.4612, 0.6132, 0.1133], ["W", 0.6266, 0.1139, 0.0475], ["S", 0.293, 0.7799, 0.9815], ["S", 0.2948, 0.7802, 0.1137], ["W", 0.7932, 0.4465, 0.048], ["S", 0.4599, 0.1131, 0.9813], ["S", 0.4608, 0.1128, 0.1141], ["W", 0.9601, 0.7796, 0.0477], ["S", 0.6252, 0.4437, 0.9817], ["S", 0.6255, 0.4467, 0.1136], ["W", 0.96, 0.2807, 0.0475], ["S", 0.6265, 0.9476, 0.9817], ["S", 0.6289, 0.9449, 0.1112], ["O", 0.0489, 0.0796, 0.867], ["Tb", 0.9458, 0.8393, 0.7097], ["O", 0.3363, 0.723, 0.4481], ["O", 0.1576, 0.4864, 0.6814], ["Tb", 0.0645, 0.453, 0.575], ["Tb", 0.1398, 0.7273, 0.3], ["O", 0.7064, 0.2344, 0.5571], ["Tb", 0.5842, 0.8214, 0.7729], ["Tb", 0.1344, 0.087, 0.2543], ["O", 0.539, 0.6259, 0.2742], ["O", 0.7502, 0.9172, 0.2916], ["O", 0.1136, 0.0714, 0.68], ["O", 0.9822, 0.0168, 0.5086], ["O", 0.7616, 0.2247, 0.2916], ["Tb", 0.3519, 0.2854, 0.387], ["Tb", 0.5646, 0.5153, 0.723], ["O", 0.2566, 0.5954, 0.2761], ["O", 0.0633, 0.5864, 0.7929], ["O", 0.1304, 0.76, 0.389], ["O", 0.5861, 0.0195, 0.2192], ["O", 0.18, 0.9093, 0.5658], ["Tb", 0.6429, 0.0639, 0.6142], ["O", 0.6246, 0.839, 0.3988], ["O", 0.9268, 0.93, 0.208], ["Tb", 0.9526, 0.7126, 0.5568], ["Tb", 0.235, 0.4845, 0.78], ["Tb", 0.1945, 0.1418, 0.7827], ["O", 0.3533, 0.7321, 0.7552], ["Tb", 0.2927, 0.0088, 0.6505], ["O", 0.4997, 0.5938, 0.794], ["Tb", 0.2826, 0.1111, 0.509], ["O", 0.9944, 0.1619, 0.3694], ["Tb", 0.7509, 0.0497, 0.3632], ["O", 0.8642, 0.7549, 0.47], ["O", 0.0497, 0.8775, 0.7974], ["O", 0.6349, 0.0423, 0.7725], ["Tb", 0.978, 0.5314, 0.6995], ["O", 0.0835, 0.4116, 0.4882], ["O", 0.3627, 0.157, 0.2346], ["Tb", 0.4842, 0.3905, 0.2556], ["O", 0.7055, 0.9187, 0.5703], ["Tb", 0.655, 0.2075, 0.467], ["O", 0.1253, 0.7818, 0.6944], ["O", 0.5213, 0.3077, 0.4907], ["O", 0.5746, 0.0968, 0.3786], ["O", 0.2759, 0.3068, 0.3032], ["O", 0.3588, 0.883, 0.3132], ["Tb", 0.3038, 0.8039, 0.5355], ["O", 0.7878, 0.1, 0.4554], ["O", 0.0218, 0.2126, 0.2414], ["O", 0.6602, 0.8468, 0.8654], ["O", 0.4084, 0.8914, 0.6219], ["O", 0.7193, 0.5549, 0.5541], ["Tb", 0.5659, 0.1898, 0.752], ["Tb", 0.2586, 0.3085, 0.6454], ["Tb", 0.8052, 0.7493, 0.2735], ["O", 0.2247, 0.4846, 0.3893], ["O", 0.4285, 0.0151, 0.4932], ["O", 0.7206, 0.519, 0.2525], ["O", 0.2424, 0.0476, 0.4126], ["Tb", 0.8725, 0.8606, 0.8486], ["O", 0.0853, 0.6466, 0.5131], ["Tb", 0.6359, 0.6837, 0.5957], ["Tb", 0.4415, 0.6597, 0.3589], ["O", 0.5612, 0.7169, 0.6849], ["Tb", 0.8621, 0.1573, 0.7473], ["O", 0.7585, 0.6247, 0.8664], ["Tb", 0.3362, 0.5225, 0.4811], ["O", 0.4975, 0.4651, 0.6346], ["O", 0.3583, 0.2315, 0.8555], ["Tb", 0.5823, 0.3381, 0.585], ["O", 0.565, 0.6574, 0.5069], ["Tb", 0.0274, 0.204, 0.4616], ["O", 0.815, 0.6086, 0.7309], ["Tb", 0.7368, 0.8775, 0.4817], ["Tb", 0.7745, 0.4482, 0.3345], ["Tb", 0.354, 0.6924, 0.6626], ["O", 0.8356, 0.1185, 0.6592], ["Tb", 0.515, 0.4734, 0.8603], ["Tb", 0.06, 0.5492, 0.4285], ["Tb", 0.2121, 0.8173, 0.7782], ["O", 0.0915, 0.2659, 0.5858], ["O", 0.5449, 0.1812, 0.6613], ["O", 0.3009, 0.6044, 0.5725], ["Tb", 0.3628, 0.9224, 0.4073], ["O", 0.3314, 0.0466, 0.7489], ["O", 0.8256, 0.6672, 0.3559], ["O", 0.8669, 0.8093, 0.6219], ["O", 0.3275, 0.3535, 0.7359], ["O", 0.5326, 0.3086, 0.3291], ["O", 0.9998, 0.5036, 0.3288], ["O", 0.7997, 0.4276, 0.4287], ["O", 0.487, 0.5147, 0.4056], ["O", 0.3424, 0.1953, 0.5953], ["O", 0.815, 0.3372, 0.7499], ["O", 0.298, 0.4672, 0.8698], ["O", 0.5972, 0.3893, 0.7942], ["Tb", 0.1012, 0.3628, 0.3143], ["Tb", 0.6723, 0.5423, 0.4604], ["Tb", 0.9416, 0.0394, 0.6004], ["O", 0.9393, 0.5377, 0.613], ["O", 0.0529, 0.8803, 0.299], ["Tb", 0.5025, 0.1003, 0.2874], ["Tb", 0.8157, 0.0471, 0.2209], ["O", 0.8253, 0.9163, 0.7644], ["O", 0.0687, 0.2607, 0.7879], ["O", 0.2586, 0.2883, 0.4697], ["Tb", 0.0079, 0.8622, 0.3972], ["Tb", 0.8323, 0.5164, 0.8099], ["H", 0.3014, 0.604, 0.2404], ["H", 0.5081, 0.9301, 0.208], ["H", 0.8202, 0.2802, 0.2607], ["H", 0.5243, 0.6897, 0.2511], ["H", 0.6493, 0.9169, 0.8855], ["H", 0.2933, 0.1876, 0.8863], ["H", 0.2205, 0.3878, 0.8877], ["H", 0.0331, 0.1567, 0.8566]]}, "definitions": "The barrier for holes is the channel's valence edge less the insulator's, and that for electrons is the insulator's conduction edge less the channel's. By our own rule, the glass's valence edge passes over one filled level for every 20 anions, which in oxides usually puts it 0.2 to 0.7 eV under the highest, and with nitrogen can put it further. Its conduction edge passes over up to as many empty levels that are spread over fewer than ten atoms.", "run_times": ["r²SCAN and HSE06 on the channel in our DFT code, 2 runs (3 to 12 atoms): 22 to 28 s each on 16 vCPUs (AMD EPYC, Intel Xeon).", "melt, quench and vibrations of the glass with PET-MAD, 6 runs (95 atoms): 2,027 to 2,539 s each on 4 vCPUs (AMD EPYC).", "r²SCAN relaxation of the glass in our DFT code, 6 runs (95 atoms): 109 to 561 s each on 16 vCPUs (AMD EPYC, Intel Xeon).", "levels of the glass in our DFT code, once with HSE06 and twice with dielectric-dependent PBE0, 6 runs (95 atoms): 208 to 405 s each on 16 vCPUs (AMD EPYC).", "melt and quench of the film with PET-MAD, 16 runs (117 atoms): 1,512 to 6,710 s each on 4 vCPUs (AMD EPYC).", "relaxation of the sheet on the film with PET-MAD and D3, 16 runs (153 atoms): 226 to 657 s each on 4 vCPUs (AMD EPYC, Intel Xeon).", "r²SCAN+rVV10 relaxation of the stack in our DFT code, 16 runs (153 atoms): 69 to 399 s each on 16 vCPUs (AMD EPYC, Intel Xeon)."]}